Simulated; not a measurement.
{"formula": "NaTl5Br6", "space_group": "C2/m", "property": "Bader charges", "method": {"name": "r²SCAN+rVV10, with Bader's analysis of the density", "program": "our DFT code", "known_error": "In our tests on over 100 crystals, our DFT code's and VASP's mean charges of an element differed by 0.01 e in the median, and by about 0.3 e at most, in perchlorates, where our DFT code's match a calculation with all the electrons."}, "notes": ["A Bader charge is not an oxidation state: in a salt it's usually smaller, and in an alloy it also counts how the atoms share the space.", "Our own script averages the atoms' charges, and gives any maximum of the density on a bond between two like atoms of a non-metal or metalloid to those atoms.", "The values leave out spin–orbit coupling.", "The remaining notes are on the crystal's structure and ground state.", "Without spin–orbit coupling, the gap in r²SCAN+rVV10 of a halide of Tl or Pb is typically about 10% too narrow.", "With spin–orbit coupling a gap in r²SCAN+rVV10 is usually too narrow, so it needn't be nearer the real one than the gap without."], "values": {"mean_charges_e": {"Na": 0.88, "Tl": 0.67, "Br": -0.7}, "mean_basin_volumes_Å3": {"Na": 10.1, "Tl": 32.6, "Br": 39.2}}, "structure": {"cell": {"a": 8.046, "b": 13.568, "c": 7.907, "beta": 108.93}, "sites": [["Na", "2a", 0, 0, 0], ["Tl", "2d", 0, 0.5, 0.5], ["Tl", "4g", 0, 0.3375, 0], ["Tl", "4h", 0, 0.176, 0.5], ["Br", "4i", 0.223, 0, 0.7452], ["Br", "8j", 0.2273, 0.154, 0.2284]], "relaxed_in": "r²SCAN+rVV10", "starting_structure": "a calculated one from the Alexandria database"}, "ground_state": {"method": "r²SCAN+rVV10", "program": "our DFT code", "energy_above_hull_meV_per_atom": 35, "magnetic_order": "none"}, "run_times": {"this_property": ["Our DFT code, r²SCAN+rVV10 single point with Bader charges (12 atoms, 96 k-points): 15 s on 16 vCPUs (Intel Xeon)."]}}